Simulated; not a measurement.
{"formula": "Sc5HfPd6", "space_group": "Immm", "property": "optical response and colour of a metal", "method": {"name": "r²SCAN", "program": "dft", "known_error": "In our tests on 21 metals, its reflectance near 633 nm missed the measured one by 4 percentage points in the median, but by 19 to 28 in copper, TiN and AuAl₂, and in an earlier test by 38 in VN."}, "notes": ["The spectrum is that of independent particles, without local fields or spin–orbit coupling. The free electrons' damping isn't calculated, but taken as 0.1 eV. The transitions between bands are smeared by 0.1 eV, and their lifetimes, which would smooth peaks and dips, are left out.", "A reflectance is a flat surface's at normal incidence, and the colour is that of its mirror reflection in daylight. They and ε are means over polarisations. The film is free-standing and has that mean ε, and the sunlight is AM1.5G. The sphere is far smaller than the wavelength, and a value for a range is a mean over photon energy. The dip is the lowest clear local minimum from 390 to 750 nm, and its place is only rough.", "The lowest plasmon is taken as the first energy at which ε₁ rises through zero with an ε₂ under 2, or under 5 if that zero is sharp. The strongest peak of energy loss can lie far higher. Over 8 eV ε₁ often grazes zero, so the plasmon can be many eV wide, and another zero could have counted. Its energy hasn't been tested against measurement."], "structure": {"cell": {"a": 4.664, "b": 6.619, "c": 13.985}, "sites": [["Sc", "2a", 0, 0, 0], ["Sc", "4i", 0, 0, 0.3302], ["Sc", "4j", 0.5, 0, 0.1659], ["Hf", "2d", 0.5, 0, 0.5], ["Pd", "4h", 0, 0.2384, 0.5], ["Pd", "8l", 0, 0.255, 0.1625]], "relaxed_in": "r²SCAN", "starting_structure": "a calculated one from the Alexandria database"}, "values": {"unscreened_plasma_energy_of_free_electrons_eV": 5.85, "least_unscreened_plasma_energy_over_polarisations_eV": 5.49, "polarisation_of_plasmon_and_onset": "none, as they are those of the mean ε", "lowest_plasmon_eV": 11.03, "interband_onset_eV": null, "reflectance_percent": {"450 nm": 20, "550 nm": 39, "633 nm": 58, "650 nm": 61}, "permittivity_at_633_nm": {"ε1": -5.0, "ε2": 5.8}, "dip_in_reflectance": {"wavelength_nm": 440, "reflectance_percent": 20}, "interband_ε2": {"0.5 eV": 16, "0.75 eV": 8.5, "1 eV": 14, "1.25 eV": 11, "1.5 eV": 7.5, "2 eV": 5.2, "3 eV": 4.4, "5 eV": 14}, "plasmonic_quality_−ε1/ε2_at_633_nm": 0.87, "colour_CIELAB": {"L*": 70, "a*": 9, "b*": 27, "C*": 29}, "sunlight_absorbed_by_an_opaque_piece_percent": 38, "daylight_through_a_10_nm_film_percent": 59, "width_of_hyperbolic_range_eV": 0.0, "absorption_of_a_small_sphere_in_water_um2_per_um3": {"400 to 700 nm": 30, "700 to 1350 nm": 6.8}, "mean_interband_ε2_from_800_to_2500_nm": 11}, "ground_state": {"method": "r²SCAN", "program": "dft", "energy_above_hull_meV_per_atom": 12, "magnetic_order": "none"}, "notes_on_the_results": {"notes": ["The free electrons' plasma energy is 5.85 eV (6.1 along a, 6.0 along b and 5.5 along c). The mean ε₁ first rises through zero at 2.45 eV, but with an ε₂ of 4.5 that is too damped to count as a plasmon. With such a loss a zero counts only if its width is under a fifth of its energy, and this one's width is 0.95 eV. The lowest zero that is sharp, or has little loss, is the plasmon at 11.03 eV.", "Up to 8 eV, the mean ε₂ of the transitions between bands has local peaks of 15 at 1.1 eV, 17 at 4.6 eV and 4.8 at 7.4 eV. It is already over 1 at 0.3 eV, the lowest energy that is looked at, so no onset is given. A clear window, in which it stays under 1 just above the plasmon, is looked for only where the plasmon lies under 5 eV.", "Between 0.5 and 5 eV, a small sphere of it in water absorbs with its most prominent peak at 2.12 eV, where its cross-section for each volume is 43 μm² per μm³ and ε is −2.9 + 5.1i. The sphere's plasmon needs ε₁ near −3.5 and a small ε₂."]}, "run_times": {"this_property": ["r²SCAN single point with independent-particle optics (12 atoms, 320 k-points, 160-point k-mesh for the optics, 221 bands, k·p interpolation between the k-points): 3.7 min on 4 vCPUs (AMD EPYC)."]}}